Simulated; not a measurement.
{"formula": "RbTcF8", "space_group": "P4/nmm", "property": "relaxed structure and formation energy", "method": {"name": "r²SCAN", "program": "dft", "known_error": "On oxides and halides in our tests, it missed measured formation enthalpies by 0.07 eV per atom and volumes by 1% on average. Its competing phases and elements may have used any of our builds. Put on one zero, their energies agreed within 0.13 meV per atom in nine of ten, but about one magnetic run in fifty ended in another state."}, "notes": ["A learned potential took the relaxation's first steps, and DFT finished it. No distortion of lower symmetry was looked for, except any that an order of spins or orbitals brings, so the crystal may be unstable against one.", "The hull is built from a list of measured and predicted phases of these elements, in the same method. Most of those were relaxed by a learned potential and then loosely by DFT, which in a few left the potential's cell as it was.", "In our tests the cohesive energies of 22 transition metals missed by 0.4 eV per atom on average, and a compound carries its elements' errors in proportion.", "The density takes Tc's mass number as 98.", "A label such as F1 counts that element's sites, in the structure's order.", "The formation energy is relative to bcc Rb, hcp Tc and F₂ molecules.", "Our list of phases has no other structure of this formula, so none was compared.", "Technetium has no stable isotope, so this crystal is radioactive.", "The gap of a halide in r²SCAN is typically 25 to 35% too narrow, by our tests."], "structure": {"origin_choice": 2, "cell": {"a": 7.518, "c": 4.995}, "sites": [["Rb", "2a", 0.75, 0.25, 0], ["Tc", "2c", 0.25, 0.25, 0.3874], ["F", "8i", 0.25, 0.0372, 0.5879], ["F", "8j", 0.1003, 0.1003, 0.1782]], "relaxed_in": "r²SCAN", "before_relaxation": {"source": "a guess, made by putting other elements into another crystal's structure, and relaxing or resizing it with learned potentials", "space_group": "P4/nmm", "origin_choice": 2, "cell": {"a": 7.48, "c": 5.026}, "sites": [["Rb", "2a", 0.75, 0.25, 0], ["Tc", "2c", 0.25, 0.25, 0.3712], ["F", "8i", 0.25, 0.0354, 0.5693], ["F", "8j", 0.0992, 0.0992, 0.1636]]}}, "values": {"formation_energy_eV_per_atom": -2.228, "energy_above_hull_meV_per_atom": 0, "cohesive_energy_eV_per_atom": 3.63, "band_gap_eV": 1.21, "gap_is_direct": false, "least_direct_gap_eV": 1.25, "density_g_per_cm3": 3.94, "volume_Å3_per_atom": 14.12, "magnetic_order": "none", "dimensions_of_bonding": 3, "is_polar": false, "nearest_neighbours_Å": {"Tc–F": 1.89, "Rb–F": 2.98}, "neighbours": {"Rb": "12 F (4 at 2.98 and 8 at 3.00 Å) [4 more F at 3.64 Å]", "Tc": "8 F (4 at 1.89 and 4 at 1.90 Å) [TcF₈ square antiprism]", "F1": "1 Tc at 1.89 Å and 1 Rb at 2.98 Å", "F2": "1 Tc at 1.90 Å and 2 Rb at 3.00 Å"}, "lowest_mixture_of_other_formulas": [{"formula": "TcF7", "space_group": "P-1", "share_of_atoms": 0.533, "formation_energy_eV_per_atom": -1.948, "structure_is_by_analogy": true}, {"formula": "Rb2TcF7", "space_group": "Pmmn", "share_of_atoms": 0.333, "formation_energy_eV_per_atom": -2.723, "structure_is_by_analogy": true}, {"formula": "RbF3", "space_group": "R-3m", "share_of_atoms": 0.133, "formation_energy_eV_per_atom": -1.562, "structure_is_from": "our own calculations"}], "energy_above_that_mixture_meV_per_atom": -73}, "notes_on_the_results": {"notes": ["The relaxed crystal is itself among the listed phases, one built by analogy with a form of CsReF₈.", "No moments survive from a start with parallel spins.", "The band gap is indirect, from Z to Γ. The least direct gap lies at Γ."]}, "run_times": {"relaxation_and_ground_state": ["The learned potential PET-MAD, first guess at the structure, which DFT may not use (20 atoms): 11 s on 4 vCPUs (Intel Xeon).", "r²SCAN single point, 2 runs (20 atoms): 17 s (45 k-points, spin-polarised) and 24 s (128 k-points) on 4 vCPUs (Intel Xeon).", "r²SCAN relaxation (20 atoms, 45 k-points, 7 steps): 14 s on 4 vCPUs (Intel Xeon).", "r²SCAN single point with band energies (20 atoms, 45 k-points, bands at 43 k-points): 9 s on 16 vCPUs (Intel Xeon).", "r²SCAN single point with band energies (20 atoms, 45 k-points, bands at 12 k-points): 18 s on 4 vCPUs (Intel Xeon).", "Together these used 8.0 vCPU-minutes."]}}